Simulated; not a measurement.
{"series": "CH3CH(CH3)NC(CH3)NC(CH3)CH3*, on the clean faces of conductors", "what_changes": "the face", "about": "These values are gathered from the members' own records, and the series may have further members that aren't given here. A pair of members is compared in the methods that have both. The methods disagree on it if two put it in opposite orders, each by more than any stated margin, and it's otherwise too close to tell if one is within that margin. Signs are counted likewise. A percentage is null where the mean size is within the margin. Agreement between methods doesn't show that they're right.", "quantities": [{"quantity": "the energy of CH3CH(CH3)NC(CH3)NC(CH3)CH3(g) → CH3CH(CH3)NC(CH3)NC(CH3)CH3*, in eV", "methods_and_checks": ["Plane-wave PAW DFT. rev-vdW-DF2 made the structures and vibrations, from starts that learned potentials proposed, and r²SCAN+rVV10, optB88-vdW and RPBE are single points on those structures. optB88-vdW is close kin to rev-vdW-DF2, so their agreement shows little, and RPBE has no dispersion, so it binds large fragments too weakly. A star marks what is adsorbed. Each fragment is alone in its cell on a clean face, where a film that grows is crowded and rough. Energies are electronic, with no zero-point energy unless they say so. Against 9 binding energies of H, O and small molecules on Ru, Rh and Ir, derived from measurements, the mean absolute error was 0.33 eV (29% of the mean size) in rev-vdW-DF2, 0.49 (43%) in r²SCAN+rVV10, 0.33 (29%) in optB88-vdW and 0.29 (25%) in RPBE. In rev-vdW-DF2, all of them were too strong. RPBE's error is mostly that of NH₃ and two alkanes, which it binds too weakly or not at all. In rev-vdW-DF2, 7 differences between them of over 0.2 eV (0.61 on average) were 25% off, and 100% had the right sign. So rev-vdW-DF2 missed our pass mark (0.2 eV and 25%, with differences under 50% off and 85% right in sign). Trends between faces are barely tested. No measured case had a halogen, a precursor or a large ligand, or was on Mo or a compound."], "members": [{"member": "CoSi(100)", "rev-vdW-DF2": -2.72, "r²SCAN+rVV10": -3.01, "optB88-vdW": -2.76, "RPBE": -0.62}, {"member": "Cu(111)", "rev-vdW-DF2": -1.03, "r²SCAN+rVV10": -1.54, "optB88-vdW": -1.11, "RPBE": 1.11}, {"member": "NiAl(100)", "rev-vdW-DF2": -3.55, "r²SCAN+rVV10": -3.79, "optB88-vdW": -3.7, "RPBE": -1.77}, {"member": "NiAl(110)", "rev-vdW-DF2": -1.68, "r²SCAN+rVV10": -1.94, "optB88-vdW": -1.74, "RPBE": 0.37}, {"member": "δ-Ni₂Si(100)", "rev-vdW-DF2": -2.45, "r²SCAN+rVV10": -2.8, "optB88-vdW": -2.47, "RPBE": -0.6}, {"member": "θ-CuAl₂(101)", "rev-vdW-DF2": -2.26, "r²SCAN+rVV10": -2.57, "optB88-vdW": -2.37, "RPBE": -0.4}], "agreement": {"margin": 0.05, "all methods but RPBE": {"on_each_member's_sign": {"agree": 6, "disagree": 0}, "on_each_pair's_order": {"agree": 15, "disagree": 0}}, "all methods": {"on_each_member's_sign": {"agree": 4, "disagree": 2}, "on_each_pair's_order": {"agree": 14, "disagree": 0, "too_close_to_tell": 1}}, "r²SCAN+rVV10 against rev-vdW-DF2": {"on_each_member's_sign": {"agree": 6, "disagree": 0}, "on_each_pair's_order": {"agree": 15, "disagree": 0}, "mean_difference": -0.327, "mean_absolute_difference_as_percent_of_the_mean_size": 14.3, "mean_absolute_difference_in_changes_between_members_as_percent_of_their_mean_size": 10.3}, "optB88-vdW against rev-vdW-DF2": {"on_each_member's_sign": {"agree": 6, "disagree": 0}, "on_each_pair's_order": {"agree": 15, "disagree": 0}, "mean_difference": -0.0767, "mean_absolute_difference_as_percent_of_the_mean_size": 3.4, "mean_absolute_difference_in_changes_between_members_as_percent_of_their_mean_size": 5.5}, "RPBE against rev-vdW-DF2": {"on_each_member's_sign": {"agree": 4, "disagree": 2}, "on_each_pair's_order": {"agree": 14, "disagree": 0, "too_close_to_tell": 1}, "mean_difference": 1.96, "mean_absolute_difference_as_percent_of_the_mean_size": 86.0, "mean_absolute_difference_in_changes_between_members_as_percent_of_their_mean_size": 17.2}}}]}